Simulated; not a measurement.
{"material": "amorphous Si₂₃Te₇₇", "nominal_atomic_percent": {"Si": 23.0, "Te": 77.0}, "how_its_cells_were_made": "A learned potential (a NEP) cooled 6 melts of about 100 atoms (starting temperature 1200 K) at 0.7 K/ps, under 0.3 GPa, and another, PET-MAD, annealed them. VASP, in r²SCAN+rVV10 without spin, then relaxed each glass's atoms and volume at 0 K. The melts were cooled under a load, which was chosen to bring six trial glasses near their measured densities. So fast a quench leaves more disorder than a real glass has, and the composition may really crystallise or unmix.", "cell": "Number 4 of 6. One cell's values scatter about the glass's.", "atoms_in_the_cell": {"Si": 23, "Te": 77}, "structure": {"method": "A learned potential's quench, last relaxed in r²SCAN+rVV10 by our DFT code.", "cubic_cell_side_angstrom": 15.398, "positions_angstrom": {"Si": [[0.95, 13.6, 10.1], [7.3, 3.0, 2.91], [6.45, 8.53, 11.39], [3.73, 6.41, 5.04], [7.72, 11.42, 9.02], [9.95, 3.99, 4.96], [13.93, 4.43, 14.28], [13.04, 6.27, 5.91], [6.17, 14.91, 14.5], [1.56, 6.28, 7.34], [0.48, 15.09, 8.35], [7.74, 10.11, 12.55], [2.74, 13.64, 0.08], [7.67, 6.58, 10.8], [5.81, 8.82, 3.22], [10.87, 7.62, 12.05], [11.18, 12.6, 2.74], [8.9, 13.09, 5.67], [10.87, 5.36, 12.65], [12.32, 15.01, 10.23], [12.74, 9.8, 2.79], [2.73, 13.78, 13.14], [10.48, 0.55, 3.67]], "Te": [[10.79, 5.52, 6.77], [3.23, 12.32, 6.96], [2.05, 7.0, 9.69], [3.69, 5.4, 2.71], [2.81, 0.78, 7.95], [3.28, 4.57, 6.69], [2.89, 2.04, 3.61], [11.57, 5.02, 15.05], [14.65, 5.04, 7.56], [4.03, 7.93, 1.64], [9.71, 7.72, 9.82], [4.28, 8.41, 12.69], [13.57, 5.89, 3.49], [2.7, 11.13, 0.4], [2.93, 12.04, 9.84], [6.04, 3.03, 5.12], [1.08, 1.69, 0.31], [12.56, 9.38, 12.26], [5.95, 9.57, 9.13], [14.84, 14.39, 6.18], [8.15, 0.62, 2.67], [6.68, 14.17, 6.14], [2.8, 4.15, 13.0], [8.67, 12.47, 3.22], [13.55, 8.65, 6.38], [14.08, 1.91, 14.24], [4.71, 14.76, 1.15], [12.4, 12.8, 9.03], [6.49, 5.48, 8.86], [3.15, 3.38, 10.33], [10.34, 0.73, 13.62], [14.19, 1.24, 9.48], [9.53, 8.78, 13.96], [8.76, 5.04, 3.01], [0.57, 9.36, 9.63], [10.39, 1.12, 9.56], [1.19, 15.37, 11.94], [14.42, 12.14, 10.89], [11.94, 14.83, 1.92], [11.61, 11.03, 0.85], [15.19, 9.6, 2.3], [5.73, 3.31, 0.93], [11.46, 7.6, 2.96], [13.34, 8.55, 9.21], [3.06, 15.23, 5.36], [8.14, 13.29, 14.64], [1.71, 7.92, 5.45], [6.75, 13.77, 8.86], [4.82, 5.84, 13.65], [0.63, 14.48, 1.15], [5.01, 14.47, 12.3], [1.84, 11.48, 12.66], [8.37, 4.88, 12.58], [7.78, 7.08, 0.0], [14.35, 5.48, 12.01], [8.67, 0.18, 11.49], [0.19, 2.67, 3.49], [0.35, 5.28, 0.45], [0.9, 7.47, 14.25], [0.66, 11.85, 6.25], [5.83, 3.08, 10.05], [9.13, 11.6, 11.11], [11.77, 2.66, 3.81], [8.44, 2.48, 6.34], [8.07, 9.01, 2.05], [12.23, 3.94, 11.08], [6.01, 7.43, 5.32], [10.85, 14.69, 5.87], [12.27, 14.33, 12.69], [9.24, 10.98, 7.03], [2.62, 11.35, 3.19], [7.08, 1.9, 14.33], [12.37, 11.5, 4.66], [14.32, 9.19, 15.0], [6.34, 11.18, 14.33], [15.03, 2.58, 6.19], [5.28, 11.25, 3.79]]}}, "density": {"method": "The volume that VASP's r²SCAN+rVV10 gave after the learned potential's quench.", "known_error": "It was about 4% under the measured density in 32 chalcogenide glasses and films.", "g_per_cm3": 4.76}, "thermal_conductivity": {"method": "Calculated by the harmonic theory of Allen and Feldman, in r²SCAN+rVV10 without spin, by our plane-wave PAW DFT code. That relaxed the cell's atoms again at its volume, to 0.003 eV/Å, and found its force constants by perturbation theory, at 300 eV and Γ. They were interpolated to 4×4×4 wavevectors, with the long-ranged forces of the Born charges. A mode's diffusivity sums its couplings to the others by the heat flux, and we gave that sum's delta function a Gaussian's standard deviation of 0.3 meV, which is four spacings of the lower half of the modes. The modes have Bose–Einstein statistics, and the structure is frozen at every temperature. Anharmonicity, the long free paths of sound waves, any electrons' heat and a film's interfaces are left out.", "known_error": "It usually reads low, and it failed its check on changes. For about 35 chalcogenide glasses and films at room temperature, it gave a median of about 0.75 of the measured value, and 0.6 to 1.15 for eight in ten. Most bulk selenides read about 0.7, as did Ge₂Sb₂Te₅, the best-measured film, while one laboratory's films and two Te-rich glasses mostly read high. It followed the changes among bulk Ge–Ga–Se glasses, but among like tellurides it did worse than assuming none. Other temperatures are unchecked, and many such glasses soften or crystallise below 600 K.", "cautions": ["Some of these results are doubtful; see the notes after them."], "at_300_k_w_per_m_k": 0.109, "along_x_y_and_z_at_300_k_w_per_m_k": [0.0984, 0.114, 0.116], "by_temperature_w_per_m_k": {"100 K": 0.103, "150 K": 0.106, "200 K": 0.108, "250 K": 0.109, "300 K": 0.109, "400 K": 0.11, "500 K": 0.11, "600 K": 0.111}, "notes_on_the_results": {"cautions": ["In this cell, some interpolated modes away from Γ are imaginary, and are left out."]}}, "dielectric_response": {"method": "Perturbation theory in r²SCAN+rVV10 by our DFT code, on one shifted k-point, with the ions' part from the harmonic modes at Γ. One soft mode can dominate that part in a cell.", "known_error": "These weren't checked against measurements, and defect levels in a quenched cell's gap can inflate them. In 99 chalcogenide cells the electronic constant was a median 6% above that of a method in VASP, and the static one 9%. In this cell, the program warned that the k-points may be too few for this response.", "electronic_dielectric_constant": 10.2, "static_dielectric_constant": 14.6, "mean_born_charges_e": {"Si": 1.81, "Te": -0.54}}, "run_times": ["r²SCAN+rVV10 relaxation, perturbation theory with a field and Allen–Feldman sums in our DFT code (100 atoms): 2,995 s on 16 vCPUs (AMD EPYC)."]}